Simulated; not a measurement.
{"formula": "Rh2CrGe", "space_group": "Fm-3m", "property": "orbital make-up of the electronic states", "method": {"name": "r²SCAN, with Löwdin's projections of the states", "program": "our DFT code", "known_error": "In our tests on 61 crystals, our DFT code and VASP agreed within 0.05 eV on a centre and 1 point on a share nine times in ten, but another choice of orbitals often changes a share by 10 to 60% of itself, and typically moves a centre by 0.1 eV, or by 0.3 for an early metal's d and 0.7 for a metal's p."}, "notes": ["Our DFT code projects the states on free atoms' orbitals, made orthogonal by Löwdin's method, and our own script averages over energy, so counts and shares are approximate.", "A shell's centre is the mean energy of the middle 80% of its filled states, over all its element's atoms, and its marks are the means around their 10% and 90% points. Its count includes its share of the bonds, so a formally empty shell has one too.", "Energies are from the Fermi level, and states are counted down to −12 eV, or −17 for Cr 3d, Ge 4s and Ge 4p. A shell may have gaps between its marks, so its centre is a mean and needn't be a level. Weight in a distant band can pull a mark far out, and the centre too.", "Densities of states are of both spins, and are converged to about 5%, except beside narrow peaks and in dips. Those at the Fermi level are averaged over about 0.1 eV, so beside a steep edge they take in its tail.", "The rest of the states lies in shells that aren't named, such as most elements' outer s, or in no orbital, as between the atoms. Most metals' empty p shells aren't projected on, so their neighbours' counts and shares take in part of that weight.", "The remaining notes are on the crystal's structure and ground state.", "r²SCAN puts the magnetic metals Cr, Fe and Co too low in energy beside many of their compounds, so one that has been made can seem unstable, most of all where that element is among its competing phases.", "r²SCAN can give a metal moments that are too large, or that the real one lacks, and can choose the wrong order."], "values": {"filled_shells": {"Rh 4d": {"electrons_per_atom": 8.4, "centre_eV": -3.25, "lower_mark_eV": -5.4, "upper_mark_eV": -1.3}, "Cr 3d": {"electrons_per_atom": 4.9, "centre_eV": -1.98, "lower_mark_eV": -4.9, "upper_mark_eV": -0.4}, "Ge 4s": {"electrons_per_atom": 1.4, "centre_eV": -9.98, "lower_mark_eV": -11.0, "upper_mark_eV": -4.0}, "Ge 4p": {"electrons_per_atom": 2.8, "centre_eV": -4.77, "lower_mark_eV": -6.5, "upper_mark_eV": -1.6}}, "states_at_the_fermi_level_per_eV_per_atom": 0.48, "mean_states_per_eV_per_atom_in_ranges_from_the_fermi_level": {"−1.5 to 0 eV": 0.77, "−0.3 to 0 eV": 0.62, "0 to 0.3 eV": 0.48, "0 to 1.5 eV": 0.57}, "shares_at_the_fermi_level_percent": {"Rh 4d": 46, "Cr 3d": 38, "Ge 4p": 10, "Ge 4s": 1, "the rest": 5}, "states_at_the_fermi_level_per_eV_per_atom_of_its_element": {"Rh 4d": 0.44, "Cr 3d": 0.74, "Ge 4s": 0.013, "Ge 4p": 0.2}}, "structure": {"cell": {"a": 6.035}, "sites": [["Rh", "8c", 0.25, 0.25, 0.25], ["Cr", "4a", 0, 0, 0], ["Ge", "4b", 0.5, 0.5, 0.5]], "relaxed_in": "r²SCAN", "starting_structure": "a guess, made by putting other elements into another crystal's structure, and relaxing or resizing it with learned potentials"}, "ground_state": {"method": "r²SCAN", "program": "our DFT code", "energy_above_hull_meV_per_atom": 58, "magnetic_order": "ferromagnetic"}, "notes_on_the_results": {"notes": ["Within 1.5 eV of the Fermi level the density of states, per eV and atom and averaged over about 0.1 eV, is highest (1.28) at −0.90 eV. It stays above half of that from −1.28 to −0.18 eV. Within 1.5 eV of the Fermi level it is lowest (0.44) at +0.35 eV.", "The remaining notes are on the crystal's structure and ground state.", "The crystal lies 58 meV per atom above another structure of this formula, one built by analogy with a form of Rh₂CrSn, in space group I4/mmm."]}, "run_times": {"this_property": ["Our DFT code, r²SCAN single point with density of states (4 atoms, 10×10×10 k-mesh, 19×19×19 k-mesh for the density of states, spin-polarised): 43 s on 4 vCPUs (Intel Xeon)."]}}